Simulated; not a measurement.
{"formula": "Mg2ZnP2", "space_group": "P3m1", "property": "band gap under pressure", "method": {"name": "r²SCAN, from cells of slightly less and more volume with the shape and atoms relaxed, at 0 K", "program": "dft", "known_error": "In our tests of r²SCAN on nine mostly stiff crystals without moments, the gap's dE/d ln V was on average 1.0 eV from the measured one and its dE/dP 7 meV per GPa, though a soft crystal's error per GPa can be many times that."}, "notes": ["The remaining notes are on the crystal's structure and ground state.", "The gap in r²SCAN is typically 20 to 30% too narrow, by our tests."], "caution": "Some of these results are doubtful; see the notes after them.", "structure": {"cell": {"a": 4.015, "c": 6.551}, "sites": [["Mg", "1a", 0, 0, 0], ["Mg", "1b", "1/3", "2/3", 0.3596], ["Zn", "1c", "2/3", "1/3", 0.7272], ["P", "1a", 0, 0, 0.6099], ["P", "1c", "2/3", "1/3", 0.1335]], "relaxed_in": "r²SCAN", "starting_structure": "a calculated one from the Materials Project"}, "values": {"gap_slope_with_pressure_meV_per_GPa": 1.2, "gap_slope_with_log_volume_eV": -0.08, "least_direct_gap_slope_with_log_volume_eV": -2.44, "hydrostatic_bulk_modulus_GPa": 69.9}, "ground_state": {"method": "r²SCAN", "program": "dft", "energy_above_hull_meV_per_atom": 15, "band_gap_eV": 1.37, "magnetic_order": "none"}, "notes_on_the_results": {"notes": ["With 2% less and more volume (steps of 0.02 in ln V), and the shape and atoms relaxed, the pressure changes by +1.46 and −1.33 GPa, which is a bulk modulus of 69.9 GPa. Each 1% of volume changes a by 0.26% and c by 0.47%.", "The r²SCAN gap changes by 0 meV when squeezed and by −3 meV when stretched, so dE/d ln V is −0.08 eV and dE/dP is 1.2 meV per GPa. The two sides differ, so that slope is rough.", "The least direct gap changes by +45 meV when squeezed and by −53 meV when stretched, so its dE/d ln V is −2.44 eV and its dE/dP is 34.9 meV per GPa.", "A slope of under 1 eV in the volume is within the method's error, so even its sign is unsure."]}, "run_times": {"this_property": ["r²SCAN relaxation in a fixed cell, 5 runs (5 atoms, 450 k-points): from 12 s (2 steps) to 22 s (4 steps) on 4 vCPUs (AMD EPYC), summing to 87 s.", "r²SCAN single point with band energies, 3 runs (5 atoms, 144 k-points, bands at 53 k-points): 8 to 10 s each on 4 vCPUs (AMD EPYC), summing to 27 s.", "Together these used 7.6 vCPU-minutes."]}}